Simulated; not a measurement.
{"formula": "RbSb(SO4)2", "space_group": "R32", "property": "electric field gradients and quadrupole couplings", "method": {"name": "r²SCAN", "program": "dft", "known_error": "In our tests on 74 crystals, 83 quadrupole couplings of various elements lay typically 10% from the measured ones, and within 25% four times in five, though small ones can be far off."}, "notes": ["The gradients are for atoms at rest. Vzz is the tensor's principal value of largest size. A coupling is the size of eQVzz/h, for the isotope's tabulated quadrupole moment Q (Stone, IAEA, INDC(NDS)-0833, 2021). A site's number counts its element's sites in the structure's order.", "Spin–orbit coupling is left out, which can move the gradients at and beside Sb. In our tests it moved some heavy elements' by next to nothing, and Bi's in Bi₂Se₃ by over half.", "The remaining notes are on the crystal's structure and ground state.", "The gap in r²SCAN is typically 20 to 30% too narrow, by our tests.", "With spin–orbit coupling a gap in r²SCAN is usually too narrow, so it needn't be nearer the real one than the gap without."], "values": {"sites": {"Rb": {"Vzz_1e21_V_per_m2": 4.24, "asymmetry": 0.0, "isotope": "87Rb", "quadrupole_coupling_size_MHz": 13.7, "highest_NQR_line_MHz": 6.84}, "Sb": {"Vzz_1e21_V_per_m2": -3.61, "asymmetry": 0.0, "Vzz_axis": "along c", "isotope": "121Sb", "quadrupole_coupling_size_MHz": 47.4, "highest_NQR_line_MHz": 14.2}, "S": {"Vzz_1e21_V_per_m2": -2.87, "asymmetry": 0.0, "isotope": "33S", "quadrupole_coupling_size_MHz": 4.81, "highest_NQR_line_MHz": 2.41}, "O1": {"Vzz_1e21_V_per_m2": 12.7, "asymmetry": 0.0, "isotope": "17O", "quadrupole_coupling_size_MHz": 7.86, "highest_NQR_line_MHz": 2.36}, "O2": {"Vzz_1e21_V_per_m2": 14.2, "asymmetry": 0.27, "isotope": "17O", "quadrupole_coupling_size_MHz": 8.78, "highest_NQR_line_MHz": 2.6}}}, "structure": {"cell": {"a": 4.993, "c": 25.669}, "sites": [["Rb", "3a", 0, 0, 0], ["Sb", "3b", 0, 0, 0.5], ["S", "6c", 0, 0, 0.2438], ["O", "6c", 0, 0, 0.3002], ["O", "18f", 0.0083, 0.7236, 0.2234]], "relaxed_in": "r²SCAN", "starting_structure": "a calculated one, made by putting other elements into a structure from the Materials Project or the Crystallography Open Database and relaxing it with the learned potential PET-OMat"}, "ground_state": {"method": "r²SCAN", "program": "dft", "energy_above_hull_meV_per_atom": 54, "magnetic_order": "none"}, "notes_on_the_results": {"notes": ["By Löwdin's projections, Sb's p orbital along the axis of Vzz holds 0.49 electrons, and the two across it 0.45 each on average. These counts move charge from anions to cations, so they compare only between sites with like neighbours, and to about 0.03 electron. In our tests an imbalance of under 0.2 electron followed the gradient poorly.", "The remaining notes are on the crystal's structure and ground state.", "The crystal lies 54 meV per atom above another structure of this formula, one built by analogy with a form of KSbS₂O₈, in space group P2_1/c."]}, "run_times": {"this_property": ["r²SCAN single point with electric field gradients (12 atoms, 242 k-points): 13 s on 4 vCPUs (Intel Xeon).", "r²SCAN single point (12 atoms, 242 k-points): 28 s on 4 vCPUs (Intel Xeon).", "Together these used 2.7 vCPU-minutes."]}}